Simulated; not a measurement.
{"formula": "ScCuP2", "space_group": "Fmm2", "property": "relaxed structure and formation energy", "method": {"name": "r²SCAN", "program": "dft", "known_error": "On compounds other than oxides and halides in our tests, it missed measured formation enthalpies by 0.06 eV per atom and volumes by 1.6% on average. Its competing phases and elements may have used any of our builds. Put on one zero, their energies agreed within 0.13 meV per atom in nine of ten, but about one magnetic run in fifty ended in another state."}, "notes": ["A learned potential took the relaxation's first steps, and DFT finished it. No distortion of lower symmetry was looked for, except any that an order of spins or orbitals brings, so the crystal may be unstable against one.", "The hull is built from a list of measured and predicted phases of these elements, in the same method. Most of those were relaxed by a learned potential and then loosely by DFT, which in a few left the potential's cell as it was.", "In our tests the cohesive energies of 22 transition metals missed by 0.4 eV per atom on average, and a compound carries its elements' errors in proportion.", "The states at the Fermi level are averaged over about 0.1 eV.", "A label such as P1 counts that element's sites, in the structure's order.", "The formation energy is relative to hcp Sc (ferromagnetic in r²SCAN, unlike the real metal; the moments lower that metal by about 40 meV per Sc atom), fcc Cu and black P (measured enthalpies usually start from red P or else from white P, which lies higher)."], "values": {"formation_energy_eV_per_atom": -0.87, "energy_above_hull_meV_per_atom": 58, "cohesive_energy_eV_per_atom": 4.54, "band_gap_eV": 0.0, "states_at_fermi_level_per_eV_per_atom": 0.15, "unenhanced_sommerfeld_coefficient_mJ_per_K2_per_mol_of_atoms": 0.36, "density_g_per_cm3": 4.67, "volume_Å3_per_atom": 15.15, "magnetic_order": "none", "dimensions_of_bonding": 3, "is_polar": true, "nearest_neighbours_Å": {"P–P": 2.24, "Cu–P": 2.38, "Sc–P": 2.71}, "neighbours": {"Sc": "8 P (4 at 2.71, 2 at 2.83 and 2 at 2.84 Å), 4 Cu at 3.11 Å and 4 Sc at 3.58 Å", "Cu": "4 P at 2.38 Å, 4 Cu at 2.53 Å and 4 Sc at 3.11 Å [CuP₄ tetrahedron, angles 97 to 116°]", "P1": "4 Cu at 2.38 Å and 4 Sc at 2.71 Å", "P2": "3 P (1 at 2.24 and 2 at 2.55 Å) and 4 Sc (2 at 2.83 and 2 at 2.84 Å)"}, "lowest_mixture_of_other_formulas": [{"formula": "ScCu2P2", "space_group": "P-3m1", "share_of_atoms": 0.417, "formation_energy_eV_per_atom": -0.772, "structure_is_from": "Alexandria"}, {"formula": "ScP", "space_group": "Fm-3m", "share_of_atoms": 0.333, "formation_energy_eV_per_atom": -1.693, "structure_is_from": "the Materials Project"}, {"formula": "CuP2", "space_group": "P2_1/c", "share_of_atoms": 0.25, "formation_energy_eV_per_atom": -0.169, "structure_is_from": "the Materials Project"}], "energy_above_that_mixture_meV_per_atom": 58}, "structure": {"cell": {"a": 5.062, "b": 18.897, "c": 5.068}, "sites": [["Sc", "8c", 0, 0.1157, 0], ["Cu", "8b", 0.25, 0.25, 0.2503], ["P", "8c", 0, 0.1668, 0.5], ["P", "8d", 0.2217, 0, 0.7241]], "relaxed_in": "r²SCAN", "before_relaxation": {"source": "a calculated one from the Alexandria database", "space_group": "Fmm2", "cell": {"a": 5.078, "b": 18.866, "c": 5.098}, "sites": [["Sc", "8c", 0, 0.1155, 0], ["Cu", "8b", 0.25, 0.25, 0.2495], ["P", "8c", 0, 0.1656, 0.4995], ["P", "8d", 0.2224, 0, 0.7227]]}}, "notes_on_the_results": {"notes": ["Through its 8 P, Sc shares faces with 5 Sc, edges with 4 Cu, and corners with 8 Sc and 8 Cu. Through its 4 P, Cu shares edges with 4 Sc and 4 Cu, and corners with 8 Sc and 4 Cu (Cu–P–Cu 97°).", "Another structure of this formula, one built by analogy with a form of YCuP₂, in space group P4/nmm, lies 16 meV per atom below the crystal. That structure has a formation energy of −0.886 eV per atom and 15.0 Å³ per atom, and is listed with 8 atoms in its primitive cell. On its own mesh of k-points, that structure's gap is zero in r²SCAN.", "No lower state came from starting with parallel spins.", "Its electrons could fill whole bands, but these overlap the next by at least 0.74 eV."]}, "run_times": {"relaxation_and_ground_state": ["The learned potential PET-MAD, first guess at the structure, which DFT may not use (8 atoms): 10 s on 4 vCPUs (AMD EPYC).", "r²SCAN single point, 5 runs (8 atoms): from 9 s (256 k-points, light settings) to 60 s (768 k-points) on 4 vCPUs, summing to 1.9 min.", "r²SCAN relaxation (8 atoms, 297 k-points, 5 steps): 8 s on 16 vCPUs (AMD EPYC).", "r²SCAN single point with band energies (8 atoms, 448 k-points, bands at 322 k-points): 11 s on 16 vCPUs (AMD EPYC).", "Together these used 13 vCPU-minutes."]}}